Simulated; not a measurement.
{"film": "amorphous Ga–Zn oxide (Ga:Zn = 2:1)", "defect": "one added H", "method": "Plane-wave PAW DFT in VASP 6.6.1, with the potentials In_d, Ga_d_GW, Zn, O and H, at 450 eV, in a periodic amorphous cell of about 72 metal atoms, made self-consistent at the one k-point (¼, ¼, ¼). Each run begins with a rough one in PBEsol, which in a charged cell gives a BRMIX warning, as it starts from neutral atoms. Every run is a single point at a structure that r²SCAN relaxed in our DFT code, in a cell that a learned potential had quenched. A defect's structure is a minimum from a search about one site. It needn't be the lowest there, nor its charge the stable one. The cell has one defect for about 100 O, and a uniform background cancels any charge. Its O are matched to the perfect film's by the least movement, which also names any vacant site, and a distance from the defect is from the nearest of that site and its H. r²SCAN and LAK are meta-GGAs, and HSE06 is a screened hybrid. A quadrupole coupling, as NMR sees it, is C_Q = eQV_zz/h, where V_zz is the largest principal value in size of the electric field gradient at the nucleus, with the atoms at rest and no spin. η is that tensor's asymmetry, from 0 to 1, and near 1 the sign of C_Q means little. Q is 2.85783 for ²H, −25.58 for ¹⁷O, 772 for ¹¹⁵In, 107 for ⁷¹Ga and 122 for ⁶⁷Zn, in mb (Pyykkö, Mol. Phys. 116, 1328, 2018), the last good to 8%. The cores are frozen, so their polarisation is left out. The atoms described are any H, any hydroxyl's O, the nearest metal to any H on metal and, where electrons are trapped, the nearby metal or pair of metals whose spheres gain most s electrons in r²SCAN. Beside an H, those must also match the metals that hold the electrons in our DFT code. If that leaves no O or no metal, the most changed one is added, which is that within 4 Å whose 1s level the defect moves most, up or down. In, Ga and Zn count as bonded to O within 2.65, 2.35 and 2.5 Å, and to H within 2.45, 2.2 and 2.25, and H to O within 1.3.", "film's_making": "The film is modelled by 8 cubic, periodic and stoichiometric cells of 168 atoms, with no surface and no hydrogen of their own. A learned potential cooled each from a melt, at 10 K/ps from 1,900 to 700 K, at no pressure. r²SCAN relaxed the cells to zero pressure, though a cube keeps a shear stress of about 1 GPa, and aged them: it put a vacancy (neutral, and +2) or a proton at each O, or a hydride beside each metal atom, relaxed, undid that and relaxed again, and kept any form that was over 0.04 eV lower with no O–O or metal–metal bond. A wider search can still find lower ones. A sputtered or ALD film isn't made so, and its structure may differ.", "known_errors": "Against PySCF's r²SCAN with all electrons in 11 small molecules, the gradients at In, Ga and Zn were on average 10 to 12% too small with the usual potentials, and 2 to 4% with semicore ones, which free the next s and p shells. With either they were about 4% too small at O, and 3% too large at H. In four cells of amorphous InGaZnO₄, semicore potentials raised In's by 10%, Ga's by 9% and Zn's by 4%. No value here is corrected for that. In five defects' cells with the usual potentials, a cutoff of 600 eV or four k-points moved an element's in r²SCAN by under 1% on average. No larger cell was tried, and no second code has repeated a film.", "lab_check": "Against seven measured couplings of Zn, Ga and O in crystalline oxides and hydroxides, r²SCAN's median miss was 20%, which misses our bar of 15%, LAK's 20% and HSE06's 18%. r²SCAN's were 20 to 26% too small at three Ga, 43% at the one Zn, and up to 17% too large at three O. With semicore potentials, which we tried afterwards, its median miss was 18%. We found none at In or H, or in a film.", "series": "Quadrupole couplings: added H atoms in amorphous Ga–Zn oxide (Ga:Zn = 2:1)", "cell": {"name": "cell 8, site 148", "atoms_with_no_defect": "Ga48 Zn24 O96", "side_Å": 12.94, "film's_density_g/cm³": 5.08}, "charge": "−1", "hydrogen_is": "H on metal", "atoms_within_4_Å_of_the_defect_or_described_below,_by_their_numbers_in_this_cell,_xyz_in_Å": "H 168: 0.00 0.00 0.00; Zn 54: 0.63 1.23 -0.86; Ga 1: -1.75 0.61 0.27; O 86: -1.83 -1.04 1.25; O 131: -1.33 1.56 -1.35; O 164: 0.79 -2.35 0.99; O 115: 2.50 0.39 0.97; O 94: 0.19 -1.65 -2.31; O 150: -1.47 1.82 1.66; Ga 40: 0.33 -2.74 -0.80; Ga 32: 2.40 -1.44 0.70; Ga 44: -0.51 -1.97 2.27; O 93: 0.89 3.02 -0.09; O 159: 2.36 1.29 -1.70; O 135: 0.07 -0.42 3.25; O 148: 2.38 -2.03 -1.06; Zn 53: 1.77 0.67 2.78; Ga 43: -0.19 3.17 1.39; Zn 65: -2.90 -2.04 -0.12; Zn 55: -1.54 0.64 3.17; O 157: -1.49 -3.27 -0.57; O 95: -3.62 0.42 -0.13; O 72: -2.82 -1.21 -2.04; Ga 8: -1.40 -1.32 -3.15; Ga 28: 3.54 1.34 -0.25; O 121: 1.15 2.47 2.69; Ga 3: -1.51 3.35 -1.58", "about_this_form": ["This form came from a search for H on metal, which usually isn't the lowest at this charge: in r²SCAN a hydroxyl beside a metal–metal bond is often lower."], "nuclei": [{"nucleus": "²H of atom 168", "is": "an H on metal", "neighbours_(and_how_many_O_each_metal_has)": "Zn at 1.63 Å (3 O), Ga at 1.87 Å (4 O); nearest O at 2.45 and 2.45 Å", "C_Q_MHz": {"r²SCAN": 0.043, "LAK": 0.044, "HSE06": 0.043}, "η": {"r²SCAN": 0.89, "LAK": 0.89, "HSE06": 0.91}}, {"nucleus": "¹⁷O of atom 131", "is": "the most changed O within 4 Å", "neighbours_(and_how_many_O_each_metal_has)": "Ga at 1.81 Å (4 O), Ga at 1.92 Å (4 O), Zn at 2.05 Å (3 O)", "from_the_defect_Å": 2.45, "in_the_perfect_film": "Zn at 1.89 Å (3 O), Ga at 1.90 Å (4 O), Ga at 1.90 Å (4 O)", "moved_from_there_Å": 0.23, "in_the_perfect_film_in_r²SCAN": {"C_Q_MHz": 5.57, "η": 0.36}, "C_Q_MHz": {"r²SCAN": -4.04, "LAK": -3.82, "HSE06": -4.2}, "η": {"r²SCAN": 0.82, "LAK": 0.84, "HSE06": 0.76}}, {"nucleus": "⁶⁷Zn of atom 54", "is": "the nearest metal to an H on metal", "neighbours": "O at 1.93, 1.97 and 2.05 Å; H at 1.63 Å; nearest metal Ga at 2.71 Å", "from_the_defect_Å": 1.63, "in_the_perfect_film": "O at 1.86, 1.89 and 1.93 Å; nearest metal Ga at 2.93 Å", "moved_from_there_Å": 0.34, "in_the_perfect_film_in_r²SCAN": {"C_Q_MHz": 49.8, "η": 0.48}, "C_Q_MHz": {"r²SCAN": 25.6, "LAK": 25.9, "HSE06": 26.1}, "η": {"r²SCAN": 0.8, "LAK": 0.81, "HSE06": 0.84}}], "other_atoms_within_4_Å": {"columns": "the atom (and its neighbours), its distance from the defect in Å, C_Q in MHz in the perfect film in r²SCAN, the same here in r²SCAN, LAK and HSE06, and η here in r²SCAN", "rows": ["Ga 1 (4 O and 1 H, was 4 O) 1.87 19.4 12.9 12.8 13.3 0.72", "O 86 (Ga2Zn) 2.45 -4.91 -4.33 -4.13 -4.49 0.98", "O 164 (Ga3) 2.67 5.25 5.33 4.98 5.51 0.09", "O 115 (Ga2Zn) 2.71 4.47 5.94 5.63 6.08 0.59", "O 94 (Ga3) 2.85 4.37 5.23 4.88 5.41 0.41", "O 150 (Ga2Zn) 2.87 5.01 4.85 4.53 5.02 0.58", "Ga 40 (5 O, was 4 O) 2.87 13.7 11.5 11.6 11.8 0.81", "Ga 32 (4 O) 2.88 -14.5 -15.1 -15.1 -15.7 0.91", "Ga 44 (5 O) 3.05 -3.2 -5.3 -5.4 -5.6 0.44", "O 93 (GaZn2) 3.15 4.99 4.73 4.43 4.91 0.54", "O 159 (Ga2Zn) 3.19 5.71 5.55 5.24 5.72 0.46", "O 135 (Ga2Zn2) 3.28 -2.09 1.88 1.83 1.96 0.79", "O 148 (Ga3Zn, was Ga2Zn) 3.30 -4.60 -4.04 -3.83 -4.18 0.63", "Zn 53 (4 O) 3.36 25.3 25.7 26.1 26.1 0.77", "Ga 43 (5 O) 3.46 -7.9 -9.7 -9.9 -10.2 0.95", "Zn 65 (4 O) 3.55 -14.6 -11.2 -11.4 -11.4 0.62", "Zn 55 (4 O) 3.58 36.5 32.7 33.2 32.8 0.19", "O 157 (Ga2Zn) 3.64 4.46 4.79 4.49 4.96 0.46", "O 95 (Ga2Zn) 3.64 4.39 3.88 3.64 4.03 0.33", "O 72 (Ga2Zn) 3.68 5.17 4.87 4.58 5.03 0.74", "Ga 8 (4 O) 3.70 13.6 13.9 14.0 14.6 0.84", "Ga 28 (4 O) 3.80 19.1 17.8 17.7 18.4 0.15", "O 121 (Ga2Zn) 3.83 5.29 5.35 4.95 5.55 0.23", "Ga 3 (4 O) 4.00 18.2 20.5 20.6 21.2 0.26"]}, "run_times": ["r²SCAN ground state, with core levels and field gradients, in VASP, 2 runs (168 to 169 atoms): 672 to 736 s each on 16 vCPUs (AMD EPYC).", "LAK ground state, with core levels and field gradients, in VASP (169 atoms): 600 s on 16 vCPUs (Intel Xeon).", "HSE06 ground state, with core levels and field gradients, in VASP (169 atoms): 3,229 s on 16 vCPUs (AMD EPYC)."]}